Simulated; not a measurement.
{"formula": "Cs2PoBr4Cl2", "space_group": "I4/mmm", "property": "electric field gradients and quadrupole couplings", "method": {"name": "r²SCAN+rVV10", "program": "dft", "known_error": "In our tests on 74 crystals, 83 quadrupole couplings of various elements lay typically 10% from the measured ones, and within 25% four times in five, though small ones can be far off."}, "notes": ["The gradients are for atoms at rest. Vzz is the tensor's principal value of largest size. A coupling is the size of eQVzz/h, for the isotope's tabulated quadrupole moment Q (Stone, IAEA, INDC(NDS)-0833, 2021).", "Spin–orbit coupling is left out, which can move the gradients at and beside Po. In our tests it moved some heavy elements' by next to nothing, and Bi's in Bi₂Se₃ by over half.", "We haven't compared a gradient at Po with measurement, so the known error doesn't cover it.", "The remaining notes are on the crystal's structure and ground state.", "Nearly all the compounds of Po from which the hull is built are copies of like elements' compounds, so a missing competing phase is likelier than usual.", "Without spin–orbit coupling, the gap in r²SCAN+rVV10 of a compound of Pb, Bi or Po can be far wider than the real one, as it is in PbTe and Bi₂Te₃.", "With spin–orbit coupling a gap in r²SCAN+rVV10 is usually too narrow, so it needn't be nearer the real one than the gap without."], "values": {"sites": {"Cs": {"Vzz_1e21_V_per_m2": -0.65, "asymmetry": 0.0, "isotope": "133Cs", "quadrupole_coupling_size_MHz": 0.054, "highest_NQR_line_MHz": 0.012}, "Po": {"Vzz_1e21_V_per_m2": 18.9, "asymmetry": 0.0}, "Br": {"Vzz_1e21_V_per_m2": 32.1, "asymmetry": 0.02, "isotope": "79Br", "quadrupole_coupling_size_MHz": 239, "highest_NQR_line_MHz": 120}, "Cl": {"Vzz_1e21_V_per_m2": 14.2, "asymmetry": 0.0, "Vzz_axis": "along c (towards a neighbouring Po)", "isotope": "35Cl", "quadrupole_coupling_size_MHz": 28.1, "highest_NQR_line_MHz": 14.1}}}, "structure": {"cell": {"a": 7.653, "c": 10.761}, "sites": [["Cs", "4d", 0, 0.5, 0.25], ["Po", "2a", 0, 0, 0], ["Br", "8h", 0.2554, 0.2554, 0], ["Cl", "4e", 0, 0, 0.2429]], "relaxed_in": "r²SCAN+rVV10", "starting_structure": "a guess, made by putting other elements into another crystal's structure, with its cell estimated from like compounds, by learned potentials and a fit to DFT's volumes"}, "ground_state": {"method": "r²SCAN+rVV10", "program": "dft", "energy_above_hull_meV_per_atom": 4, "magnetic_order": "none"}, "notes_on_the_results": {"notes": ["By Löwdin's projections, Cl's p orbital along the axis of Vzz holds 1.64 electrons, and the two across it 1.90 each on average. These counts move charge from anions to cations, so they compare only between sites with like neighbours, and to about 0.03 electron. In our tests such counts followed large changes of a gradient, but not always those of about 10%."]}, "run_times": {"this_property": ["r²SCAN+rVV10 single point with electric field gradients (9 atoms, 5×5×5 k-mesh): 21 s on 4 vCPUs (Intel Xeon).", "r²SCAN+rVV10 single point (9 atoms, 5×5×5 k-mesh): 31 s on 4 vCPUs (Intel Xeon).", "Together these used 3.5 vCPU-minutes."]}}